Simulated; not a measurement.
{"formula": "AgAlTe2", "space_group": "I-42d", "property": "relaxed structure and ground state", "method": {"name": "PBEsol", "program": "dft", "in_general": "The crystal is relaxed with density functional theory in a plane-wave PAW code, using PBEsol, a GGA functional, with spin. DFT starts from a learned potential's guess (PET-MAD or PET-OMat) where that lies near the starting structure, and from the starting structure too where the guess goes far. A few collinear magnetic orders are tried wherever a moment survives, and the relaxation keeps the starting symmetry unless such an order lowers it. All this is at 0 K, for perfectly ordered crystals, without zero-point energy, spin–orbit coupling, a Hubbard U or long-range dispersion forces.", "caveats": ["Spin–orbit coupling, which is left out, may narrow this gap. In our tests on 257 tellurides, pooled over methods from PBE and r²SCAN to hybrids and G₀W₀, it took 0.2 eV off the gap in the median, and up to 0.6."]}, "structure": {"cell": {"a": 6.284, "c": 12.102}, "sites": [["Ag", "4a", 0, 0, 0], ["Al", "4b", 0, 0, 0.5], ["Te", "8d", 0.2656, 0.25, 0.125]], "relaxed_in": "PBEsol", "starting_structure": "a measured one from the Crystallography Open Database", "before_relaxation": {"space_group": "I-42d", "cell": {"a": 6.296, "c": 11.83}, "sites": [["Ag", "4a", 0, 0, 0], ["Al", "4b", 0, 0, 0.5], ["Te", "8d", 0.26, 0.25, 0.125]]}}, "values": {"volume_Å3_per_atom": 29.87, "density_g_per_cm3": 5.42, "formation_energy_eV_per_atom": -0.294, "band_gap_eV": 1.1, "least_direct_gap_eV": 1.1, "magnetic_order": "none"}, "measured": ["Measured at an unlisted temperature: a = 6.296 Å and c = 11.830 Å (Hahn et al., Zeitschrift für anorganische und allgemeine Chemie, 1953; COD 1509169). The relaxed volume is 1.9% larger. In the measured cell, the relaxed fractional coordinates put every atom within 0.04 Å of its measured place."], "notes_on_the_results": {"notes": ["Relaxed AgAlTe₂: space group I-42d, 8 atoms in the primitive cell, 29.87 Å³ per atom, 5.42 g/cm³", "Neighbours: Ag has 4 Te at 2.75 Å [AgTe₄ tetrahedron]. Al has 4 Te at 2.63 Å [AlTe₄ tetrahedron]. Te has 2 Al at 2.63 Å and 2 Ag at 2.75 Å.", "Formation energy: −0.294 eV per atom, from fcc Ag (space group Fm-3m), fcc Al (space group Fm-3m) and trigonal Te (space group P3_121).", "Magnetism: no moments survive from a start with parallel spins.", "Band gap (PBEsol): 1.10 eV, direct, at Γ. Spin–orbit coupling, which is left out, may narrow this gap. In our tests on 257 tellurides, pooled over methods from PBE and r²SCAN to hybrids and G₀W₀, it took 0.2 eV off the gap in the median, and up to 0.6."]}, "run_times": {"this_calculation": ["PBEsol single point, 2 runs (8 atoms): 7 s (147 k-points) and 8 s (36 k-points, spin-polarised) on 4 vCPUs.", "PBEsol relaxation (8 atoms, 36 k-points, 5 steps): 7 s on 4 vCPUs (AMD EPYC).", "PBEsol single point with band energies, 2 runs (8 atoms, 36 k-points): 5 s (bands at 3 k-points) and 12 s (bands at 49 k-points) on 4 vCPUs (AMD EPYC).", "Together these used 2.6 vCPU-minutes."]}}